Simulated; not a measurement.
{"material": "amorphous Si₀.₇Zn₀.₃O₁.₇ on monolayer WS₂", "family": "amorphous insulators on monolayer channels", "design": {"channel": "WS2", "host": "Si", "guest": "Zn", "share": 0.3, "nitrogen": 0}, "what": "one periodic stack of amorphous Si₀.₇Zn₀.₃O₁.₇ and monolayer WS₂, with two interfaces", "formula": "W12Zn15H8O89S24Si35", "method": "A stack is periodic, with one perfect trigonal prismatic sheet of 12 formula units between the two faces of a film of the insulator. The film was melted and quenched alone by the learned potential PET-MAD, with every mass set to 25 u, and four hydrogens on each face, which extra anions balance (two H₂O in an oxide). Restraints kept it within 21 Å, the anions apart, and each hydrogen on an anion near its face. That potential, with D3's dispersion, laid the sheet on the film and set the stack's height. Then r²SCAN+rVV10 relaxed its atoms for up to about eight steps at Γ, and r²SCAN at one other k-point lined up the sheet and the film's middle by the potentials at their atoms. The insulator's edges are medians over 6 cells of the glass alone, which PET-MAD quenched and r²SCAN relaxed. They are from PBE0 with 1/ε∞ of exact exchange, in one snapshot of PET-MAD's zero-point and 300 K vibrations. The sheet is cut from the 2H crystal, as r²SCAN+rVV10 relaxes that. Its edges are the free sheet's in HSE06, each moved as spin–orbit coupling moves r²SCAN's. The code is our DFT code, but for the crystal, the spin–orbit shifts and the glass's ε∞, which are VASP's.", "check_against_measurements": {"summary": "This method failed its check, against 20 barriers for holes by photoemission on MoS₂ and WS₂ of one or more layers. A change of insulator was 1.31 eV off (root mean square), where 0.5 was allowed and predicting no change gives 1.28. The values were 1.0 eV off, and the worst, one each of TiO₂ and ZnO, 2.5 eV. Three changes of channel on silica were 0.95 eV off, against 0.57. Six conduction edges by internal photoemission were from 0.4 eV too low to 1.4 eV too high. These figures are from before hydrogen was tethered to the anions in the melt. The channel's gap, which the barrier for electrons subtracts, is unchecked, as are the density, the permittivity and the bonds.", "properties": {}}, "caveats": ["The barriers rest on the dipoles of the film's faces, which the potential and the assumed amount of hydrogen set, and the standard errors leave that out. The potential feels no long-range field, and nothing keeps a film unpolarised. So a stack's barriers are for the film's middle, between faces whose own can differ by 2 eV. An insulator that is grown on a sheet may meet it quite differently, and its screening of the sheet's gap isn't included.", "A stack has a gap if r²SCAN gives it over 0.3 eV at its one k-point. The others are averaged in, and the mean is unsound if they are the majority.", "By our own rule, a cell is partly crystallised if its cations' strongest Bragg peak is over half a perfect crystal's. Glassy ones have 0.15 to 0.4 of it, and some lie between.", "The hybrid's gaps of these glasses can miss those of real films by about 2 eV either way. Silica's is 9.9 eV against a measured 8.9 (Afanas'ev and Stesmans, 2000).", "The quick quench leaves defects in some films, such as molecules of water, or silicon with under four anions."], "against_photoemission": "This very pair wasn't compared. In the check's SiO₂ on monolayer WS₂, the barrier for holes is 0.97 eV above one group's measured value. In the check's SiO₂ on multilayer WS₂, the insulator's conduction edge over the channel's valence edge is 0.59 eV above one group's measured value, and the barrier for holes is 0.85 eV above one group's measured value. This design may miss by another amount.", "this_stack": {"electron_barrier_ev": 2.408, "hole_barrier_ev": 3.103, "r2scan_gap_at_one_k_point_ev": 2.488}, "mean_of_all_stacks": {"electron_barrier_ev": 1.746, "hole_barrier_ev": 3.765, "percent_with_a_gap": 100.0}, "partly_crystallised": false, "strongest_bragg_peak_of_the_cations": 0.182, "closest_pair_across_without_hydrogen": {"atoms": "S–O", "angstrom": 3.03}, "hydrogens_on_no_anion": 0, "oxygens_with_two_or_more_hydrogens": 0, "silicons_with_under_four_anions": 0, "quench_ps": 15.3, "structure_from_learned_potential": {"lattice_angstrom": [[10.97, 0.0, 0.0], [-5.485, 9.5, 0.0], [0.0, 0.0, 29.161]], "sites_fractional": [["W", 0.1889, 0.6858, 0.0492], ["S", 0.8533, 0.3514, 0.9957], ["S", 0.8539, 0.3539, 0.103], ["W", 0.3542, 0.0191, 0.0498], ["S", 0.0216, 0.6859, 0.9958], ["S", 0.0208, 0.6868, 0.101], ["W", 0.1871, 0.1862, 0.0496], ["S", 0.8534, 0.8532, 0.9963], ["S", 0.8542, 0.8518, 0.1029], ["W", 0.3536, 0.5187, 0.0495], ["S", 0.0201, 0.1854, 0.996], ["S", 0.0207, 0.1863, 0.1034], ["W", 0.5207, 0.852, 0.0499], ["S", 0.1871, 0.5185, 0.9958], ["S", 0.1869, 0.5195, 0.103], ["W", 0.5203, 0.3525, 0.0498], ["S", 0.1883, 0.02, 0.9959], ["S", 0.1869, 0.0192, 0.103], ["W", 0.6868, 0.6852, 0.0494], ["S", 0.3543, 0.3525, 0.996], ["S", 0.3537, 0.3528, 0.1032], ["W", 0.8538, 0.0196, 0.0499], ["S", 0.5205, 0.6856, 0.996], ["S", 0.5208, 0.6848, 0.1033], ["W", 0.6874, 0.1853, 0.0498], ["S", 0.355, 0.8529, 0.996], ["S", 0.3534, 0.8519, 0.1033], ["W", 0.853, 0.518, 0.0488], ["S", 0.521, 0.1862, 0.9963], ["S", 0.5207, 0.1863, 0.1033], ["W", 0.0212, 0.8541, 0.049], ["S", 0.6857, 0.5178, 0.9959], ["S", 0.6888, 0.5201, 0.1026], ["W", 0.0202, 0.3521, 0.0495], ["S", 0.687, 0.0186, 0.9963], ["S", 0.6871, 0.0189, 0.1036], ["O", 0.1798, 0.9353, 0.55], ["O", 0.846, 0.6807, 0.9097], ["O", 0.266, 0.89, 0.4508], ["O", 0.0899, 0.3902, 0.3681], ["Si", 0.5278, 0.3969, 0.669], ["Zn", 0.2855, 0.0033, 0.2671], ["Si", 0.5532, 0.0558, 0.3505], ["O", 0.2265, 0.3377, 0.4344], ["Zn", 0.6127, 0.5864, 0.8558], ["O", 0.6573, 0.076, 0.8026], ["O", 0.464, 0.1241, 0.2419], ["Si", 0.9932, 0.8291, 0.7157], ["Si", 0.0823, 0.6177, 0.7407], ["O", 0.1971, 0.0954, 0.3006], ["O", 0.5525, 0.1762, 0.4873], ["O", 0.2393, 0.7392, 0.7565], ["Si", 0.8125, 0.8248, 0.5422], ["O", 0.0613, 0.1479, 0.3677], ["O", 0.397, 0.5408, 0.7889], ["Si", 0.4711, 0.4238, 0.2335], ["O", 0.786, 0.2577, 0.6332], ["Si", 0.7937, 0.4625, 0.4021], ["O", 0.883, 0.801, 0.675], ["Zn", 0.3186, 0.8775, 0.7048], ["O", 0.9958, 0.2317, 0.2803], ["O", 0.1829, 0.6001, 0.4288], ["O", 0.3615, 0.7564, 0.6636], ["Si", 0.8636, 0.8369, 0.2809], ["O", 0.702, 0.7917, 0.2893], ["O", 0.1599, 0.8182, 0.2555], ["Si", 0.3834, 0.754, 0.3389], ["O", 0.5038, 0.8285, 0.8393], ["O", 0.9827, 0.5435, 0.2837], ["O", 0.1703, 0.9814, 0.3822], ["Zn", 0.2863, 0.0666, 0.7532], ["O", 0.0184, 0.6375, 0.8536], ["O", 0.5547, 0.0126, 0.6509], ["O", 0.5498, 0.8813, 0.7399], ["O", 0.2072, 0.2977, 0.7576], ["Si", 0.876, 0.3268, 0.5874], ["Si", 0.7327, 0.7301, 0.6474], ["Si", 0.351, 0.4366, 0.7412], ["O", 0.2183, 0.5688, 0.8437], ["O", 0.4657, 0.3998, 0.722], ["O", 0.541, 0.5932, 0.2339], ["O", 0.6995, 0.4847, 0.3627], ["O", 0.7064, 0.0818, 0.3409], ["Zn", 0.4841, 0.3543, 0.3602], ["O", 0.4526, 0.5783, 0.8757], ["Si", 0.6119, 0.173, 0.5381], ["Zn", 0.3786, 0.2334, 0.5818], ["O", 0.7052, 0.1628, 0.7172], ["O", 0.4995, 0.8106, 0.5884], ["O", 0.4549, 0.2628, 0.4225], ["Zn", 0.1934, 0.2763, 0.2833], ["O", 0.4283, 0.6854, 0.2971], ["Zn", 0.2437, 0.8321, 0.5173], ["O", 0.0018, 0.4928, 0.5907], ["O", 0.8789, 0.6978, 0.2699], ["O", 0.6493, 0.5623, 0.6594], ["Si", 0.6533, 0.1827, 0.6665], ["O", 0.144, 0.038, 0.4686], ["O", 0.7747, 0.7661, 0.5943], ["Zn", 0.8945, 0.1494, 0.3364], ["O", 0.972, 0.8517, 0.8411], ["Si", 0.5273, 0.853, 0.6415], ["O", 0.9507, 0.3723, 0.8623], ["O", 0.7348, 0.3229, 0.2693], ["Si", 0.0171, 0.6773, 0.2514], ["O", 0.044, 0.6545, 0.5035], ["O", 0.3106, 0.3572, 0.3455], ["O", 0.4287, 0.9175, 0.3236], ["Si", 0.1092, 0.5461, 0.38], ["O", 0.7157, 0.2959, 0.4135], ["O", 0.7601, 0.8927, 0.8175], ["Zn", 0.1312, 0.5428, 0.4886], ["O", 0.9786, 0.6094, 0.2002], ["O", 0.3055, 0.3443, 0.232], ["Si", 0.251, 0.5828, 0.6695], ["O", 0.9479, 0.5178, 0.3791], ["Si", 0.1454, 0.9197, 0.434], ["Si", 0.18, 0.2128, 0.8069], ["O", 0.2303, 0.4982, 0.6236], ["Si", 0.5544, 0.7276, 0.261], ["O", 0.5324, 0.3777, 0.2801], ["Si", 0.1854, 0.3184, 0.3824], ["O", 0.7335, 0.0321, 0.8847], ["O", 0.0221, 0.4969, 0.78], ["Si", 0.5903, 0.041, 0.7504], ["O", 0.6335, 0.0375, 0.5396], ["O", 0.6354, 0.8029, 0.6603], ["O", 0.013, 0.106, 0.815], ["O", 0.9888, 0.7865, 0.4375], ["O", 0.2078, 0.4924, 0.5344], ["O", 0.443, 0.0428, 0.7423], ["O", 0.7588, 0.5859, 0.8296], ["O", 0.1634, 0.9322, 0.7061], ["O", 0.9409, 0.9051, 0.3296], ["O", 0.8045, 0.532, 0.4515], ["O", 0.5597, 0.8383, 0.2228], ["O", 0.676, 0.8312, 0.5225], ["O", 0.2443, 0.1993, 0.534], ["O", 0.414, 0.8087, 0.5043], ["O", 0.2297, 0.3333, 0.8468], ["O", 0.4026, 0.3422, 0.6334], ["O", 0.106, 0.5623, 0.6913], ["O", 0.9773, 0.68, 0.7335], ["Si", 0.5562, 0.1961, 0.4331], ["O", 0.5097, 0.1734, 0.5761], ["Zn", 0.3058, 0.2491, 0.4675], ["O", 0.3287, 0.5369, 0.7067], ["O", 0.5871, 0.2856, 0.6726], ["Si", 0.6685, 0.9634, 0.8352], ["O", 0.5304, 0.1859, 0.3299], ["Si", 0.9233, 0.9363, 0.8071], ["Si", 0.0498, 0.5169, 0.835], ["Zn", 0.7898, 0.5062, 0.3041], ["Si", 0.5666, 0.2445, 0.2762], ["O", 0.459, 0.764, 0.3863], ["O", 0.833, 0.7113, 0.5133], ["Si", 0.1212, 0.4428, 0.5805], ["Si", 0.902, 0.6876, 0.8571], ["Si", 0.5542, 0.8684, 0.5365], ["Si", 0.0965, 0.029, 0.3444], ["Si", 0.3203, 0.5013, 0.8414], ["Si", 0.1269, 0.0314, 0.5266], ["O", 0.9339, 0.9443, 0.2382], ["Zn", 0.378, 0.7985, 0.4369], ["O", 0.27, 0.1368, 0.8077], ["Si", 0.9211, 0.6703, 0.4788], ["O", 0.9938, 0.2752, 0.5811], ["O", 0.5114, 0.0507, 0.4047], ["O", 0.7732, 0.3046, 0.5447], ["O", 0.5433, 0.3895, 0.19], ["Zn", 0.928, 0.354, 0.2699], ["O", 0.9608, 0.9757, 0.5384], ["O", 0.2112, 0.6611, 0.3427], ["O", 0.9477, 0.9024, 0.7556], ["Zn", 0.4089, 0.7381, 0.7759], ["H", 0.9444, 0.0369, 0.2419], ["H", 0.508, 0.2904, 0.185], ["H", 0.5302, 0.9034, 0.2325], ["H", 0.0139, 0.6725, 0.1744], ["H", 0.8924, 0.7632, 0.9289], ["H", 0.4877, 0.7568, 0.8623], ["H", 0.7106, 0.0986, 0.8978], ["H", 0.9458, 0.2864, 0.8521]]}, "structure_after_r2scan": {"lattice_angstrom": [[10.97, 0.0, 0.0], [-5.485, 9.5, 0.0], [0.0, 0.0, 29.161]], "sites_fractional": [["W", 0.1354, 0.7468, 0.0463], ["S", 0.8008, 0.4141, 0.9924], ["S", 0.7999, 0.4132, 0.1003], ["W", 0.2999, 0.0796, 0.0458], ["S", 0.968, 0.7484, 0.9937], ["S", 0.9676, 0.7482, 0.0994], ["W", 0.1344, 0.2475, 0.0463], ["S", 0.8005, 0.9137, 0.9925], ["S", 0.8003, 0.9141, 0.1004], ["W", 0.3008, 0.5802, 0.0461], ["S", 0.9674, 0.2474, 0.9925], ["S", 0.9673, 0.2472, 0.1001], ["W", 0.4672, 0.9136, 0.0461], ["S", 0.1339, 0.5799, 0.9923], ["S", 0.1345, 0.5801, 0.1001], ["W", 0.4669, 0.4137, 0.0464], ["S", 0.1335, 0.081, 0.9922], ["S", 0.1347, 0.0812, 0.1002], ["W", 0.6341, 0.7472, 0.0464], ["S", 0.3006, 0.4136, 0.9924], ["S", 0.3009, 0.414, 0.1003], ["W", 0.8007, 0.0803, 0.0463], ["S", 0.4677, 0.747, 0.9923], ["S", 0.4672, 0.7471, 0.1001], ["W", 0.6342, 0.2473, 0.0461], ["S", 0.3008, 0.9132, 0.9921], ["S", 0.301, 0.9138, 0.1001], ["W", 0.7992, 0.5793, 0.0466], ["S", 0.4671, 0.2472, 0.9922], ["S", 0.466, 0.2453, 0.0994], ["W", 0.9673, 0.9158, 0.0464], ["S", 0.633, 0.5801, 0.9927], ["S", 0.6332, 0.5804, 0.1004], ["W", 0.9671, 0.414, 0.0463], ["S", 0.6342, 0.0806, 0.9924], ["S", 0.6338, 0.0805, 0.0999], ["O", 0.1964, 0.9269, 0.5504], ["O", 0.8163, 0.6256, 0.9017], ["O", 0.2843, 0.8852, 0.4524], ["O", 0.1103, 0.3852, 0.3676], ["Si", 0.5391, 0.3771, 0.6702], ["Zn", 0.3065, 0.9974, 0.2675], ["Si", 0.5687, 0.0469, 0.3512], ["O", 0.2416, 0.3305, 0.4352], ["Zn", 0.629, 0.5659, 0.8577], ["O", 0.6644, 0.0539, 0.8036], ["O", 0.4862, 0.1196, 0.2431], ["Si", 0.0026, 0.8058, 0.7181], ["Si", 0.0954, 0.5973, 0.7425], ["O", 0.2152, 0.0864, 0.3015], ["O", 0.5662, 0.1625, 0.4881], ["O", 0.2523, 0.7195, 0.758], ["Si", 0.8281, 0.8107, 0.5432], ["O", 0.0798, 0.1418, 0.3682], ["O", 0.4049, 0.521, 0.7899], ["Si", 0.4922, 0.418, 0.2343], ["O", 0.798, 0.238, 0.6343], ["Si", 0.8088, 0.4507, 0.4026], ["O", 0.8914, 0.7769, 0.6775], ["Zn", 0.3283, 0.8561, 0.7048], ["O", 0.0136, 0.2217, 0.2807], ["O", 0.1932, 0.5932, 0.4286], ["O", 0.3735, 0.7347, 0.6644], ["Si", 0.8774, 0.8266, 0.2832], ["O", 0.7155, 0.7781, 0.2927], ["O", 0.1763, 0.8153, 0.2542], ["Si", 0.3959, 0.7459, 0.3389], ["O", 0.5147, 0.8071, 0.8404], ["O", 0.0055, 0.537, 0.2769], ["O", 0.1858, 0.9716, 0.3832], ["Zn", 0.2916, 0.034, 0.7572], ["O", 0.0204, 0.6099, 0.8526], ["O", 0.5668, 0.9923, 0.6517], ["O", 0.5614, 0.8603, 0.7404], ["O", 0.2238, 0.2738, 0.7597], ["Si", 0.8864, 0.3097, 0.5885], ["Si", 0.7451, 0.7097, 0.6479], ["Si", 0.3633, 0.4162, 0.7428], ["O", 0.2269, 0.5443, 0.8464], ["O", 0.4825, 0.3865, 0.7232], ["O", 0.5562, 0.5865, 0.2351], ["O", 0.7157, 0.4761, 0.3637], ["O", 0.721, 0.0697, 0.3419], ["Zn", 0.5024, 0.3485, 0.3611], ["O", 0.4672, 0.5599, 0.8765], ["Si", 0.6226, 0.1562, 0.539], ["Zn", 0.388, 0.2136, 0.5831], ["O", 0.7154, 0.1419, 0.7182], ["O", 0.5118, 0.7935, 0.5889], ["O", 0.4691, 0.2523, 0.4236], ["Zn", 0.212, 0.2655, 0.2833], ["O", 0.4414, 0.6779, 0.2973], ["Zn", 0.258, 0.82, 0.5181], ["O", 0.012, 0.4756, 0.5923], ["O", 0.8971, 0.69, 0.2729], ["O", 0.6602, 0.5409, 0.6581], ["Si", 0.6646, 0.1627, 0.6676], ["O", 0.1561, 0.0275, 0.4692], ["O", 0.7926, 0.7517, 0.5954], ["Zn", 0.9086, 0.1362, 0.3355], ["O", 0.9783, 0.8263, 0.8432], ["Si", 0.5392, 0.8327, 0.6423], ["O", 0.958, 0.3487, 0.8634], ["O", 0.7555, 0.3154, 0.2729], ["Si", 0.033, 0.6752, 0.2485], ["O", 0.0635, 0.6434, 0.5053], ["O", 0.3293, 0.349, 0.3463], ["O", 0.4428, 0.91, 0.3241], ["Si", 0.1237, 0.5378, 0.3794], ["O", 0.729, 0.2843, 0.4142], ["O", 0.7728, 0.8767, 0.8188], ["Zn", 0.1507, 0.5297, 0.4877], ["O", 0.9872, 0.6234, 0.1958], ["O", 0.3261, 0.3326, 0.2323], ["Si", 0.2613, 0.5614, 0.6705], ["O", 0.9598, 0.5039, 0.3766], ["Si", 0.1614, 0.9109, 0.4349], ["Si", 0.1953, 0.1905, 0.8093], ["O", 0.2386, 0.4764, 0.6246], ["Si", 0.5715, 0.7204, 0.2628], ["O", 0.5521, 0.3717, 0.2812], ["Si", 0.2032, 0.3115, 0.3827], ["O", 0.7416, 0.0111, 0.8863], ["O", 0.0375, 0.4734, 0.7807], ["Si", 0.6, 0.0194, 0.7512], ["O", 0.6463, 0.0217, 0.5403], ["O", 0.6466, 0.7812, 0.6607], ["O", 0.0282, 0.085, 0.8177], ["O", 0.0073, 0.774, 0.4386], ["O", 0.22, 0.4796, 0.5356], ["O", 0.4525, 0.0208, 0.7425], ["O", 0.7645, 0.5703, 0.8201], ["O", 0.173, 0.9079, 0.7082], ["O", 0.9572, 0.9002, 0.3309], ["O", 0.8267, 0.5192, 0.4525], ["O", 0.5861, 0.8372, 0.2256], ["O", 0.6902, 0.8157, 0.524], ["O", 0.2577, 0.1894, 0.5346], ["O", 0.4279, 0.7944, 0.5047], ["O", 0.2462, 0.3128, 0.8485], ["O", 0.4103, 0.3179, 0.6359], ["O", 0.1179, 0.5448, 0.6923], ["O", 0.9887, 0.6584, 0.7369], ["Si", 0.5696, 0.1848, 0.4339], ["O", 0.5184, 0.1527, 0.5771], ["Zn", 0.3197, 0.2397, 0.4679], ["O", 0.3356, 0.512, 0.7078], ["O", 0.5988, 0.266, 0.6737], ["Si", 0.6785, 0.9438, 0.8367], ["O", 0.5473, 0.1783, 0.3314], ["Si", 0.9349, 0.916, 0.8093], ["Si", 0.0592, 0.4919, 0.8361], ["Zn", 0.8171, 0.4998, 0.306], ["Si", 0.5867, 0.2391, 0.278], ["O", 0.4697, 0.7526, 0.3864], ["O", 0.8497, 0.6984, 0.5139], ["Si", 0.1312, 0.4263, 0.581], ["Si", 0.9013, 0.6565, 0.8519], ["Si", 0.5674, 0.8526, 0.5373], ["Si", 0.1143, 0.0221, 0.3452], ["Si", 0.3328, 0.481, 0.8433], ["Si", 0.141, 0.0214, 0.5271], ["O", 0.9438, 0.9305, 0.2395], ["Zn", 0.3941, 0.7943, 0.4368], ["O", 0.2818, 0.1106, 0.8109], ["Si", 0.9406, 0.6582, 0.48], ["O", 0.004, 0.2587, 0.5807], ["O", 0.5257, 0.0394, 0.4055], ["O", 0.7826, 0.2889, 0.5463], ["O", 0.5707, 0.3903, 0.1913], ["Zn", 0.949, 0.3457, 0.2691], ["O", 0.9745, 0.9629, 0.5395], ["O", 0.2234, 0.6554, 0.3423], ["O", 0.961, 0.8828, 0.7577], ["Zn", 0.4218, 0.7179, 0.777], ["H", 0.9551, 0.0237, 0.242], ["H", 0.5379, 0.2914, 0.1867], ["H", 0.5515, 0.8994, 0.2339], ["H", 0.996, 0.6937, 0.1741], ["H", 0.8637, 0.6768, 0.9294], ["H", 0.5003, 0.7352, 0.8633], ["H", 0.7084, 0.0658, 0.9022], ["H", 0.9641, 0.265, 0.8587]]}, "definitions": "The barrier for holes is the channel's valence edge less the insulator's, and that for electrons is the insulator's conduction edge less the channel's. By our own rule, the glass's valence edge passes over one filled level for every 20 anions, which in oxides usually puts it 0.2 to 0.7 eV under the highest, and with nitrogen can put it further. Its conduction edge passes over up to as many empty levels that are spread over fewer than ten atoms.", "run_times": ["r²SCAN and HSE06 on the channel in our DFT code, 2 runs (3 to 12 atoms): 22 to 28 s each on 16 vCPUs (AMD EPYC, Intel Xeon).", "melt, quench and vibrations of the glass with PET-MAD, 6 runs (119 atoms): 2,493 to 3,565 s each on 4 vCPUs (AMD EPYC).", "r²SCAN relaxation of the glass in our DFT code, 6 runs (119 atoms): 314 to 859 s each on 16 vCPUs (AMD EPYC).", "levels of the glass in our DFT code, once with HSE06 and twice with dielectric-dependent PBE0, 6 runs (119 atoms): 268 to 503 s each on 16 vCPUs (AMD EPYC, Intel Xeon).", "melt and quench of the film with PET-MAD, 16 runs (147 atoms): 1,758 to 3,210 s each on 4 vCPUs (AMD EPYC).", "relaxation of the sheet on the film with PET-MAD and D3, 16 runs (183 atoms): 460 to 771 s each on 4 vCPUs (AMD EPYC).", "r²SCAN+rVV10 relaxation of the stack in our DFT code, 16 runs (183 atoms): 66 to 204 s each on 16 vCPUs (AMD EPYC, Intel Xeon)."]}